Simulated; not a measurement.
{"formula": "RbEuI3", "space_group": "Cmcm", "property": "lattice thermal conductivity", "of": {"temperature_K": 300}, "method": {"name": "the phonons' Boltzmann equation with three-phonon, four-phonon and isotope scattering but none by spins, and wave-like tunnelling between branches, on forces from r²SCAN+rVV10", "program": "The DFT code, phono3py 4.13 and FourPhonon 1.3, with our own scripts for the force constants", "known_error": "In our test of r²SCAN near 300 K on 7 crystals with such strongly damped phonons, it was typically a factor of 1.4 from the measured value, and mostly too low. None of those was a metal or a magnet, or held hydrogen."}, "notes": ["The crystal is taken as perfectly ordered, and any mixing of its elements on one kind of site, as in a solid solution, would usually lower the conductivity, and greatly if their masses differ widely.", "The conductivity is a mean over directions, for the perfect lattice as it is at 0 K, whether or not that survives to this temperature.", "The force constants were fitted to the forces in 128 randomly displaced supercells, with Born charges found by perturbation theory with PBEsol+U, on the crystal as relaxed in that, with a U of 8.8 eV on Eu.", "The forces are those of the ferromagnetic state that was calculated, at 0 K. Heat that the spins carry is left out, and so is their scattering of phonons. That scattering would lower the lattice's part, above all where the spins are disordered. In our test at 300 K, MnF₂, MnO and MnTe, and NiO and Fe₂O₃ with a U, came out at 0.7 to 1.4 times their measured conductivities, but Cr₂O₃ at 3.4 times.", "The strongest bonds set the cubic forces' share, which says little of a loosely held atom.", "The carriers' medians are weighted by the heat that each mode carries, and that of the free path needn't be the product of the other two. These medians follow whichever modes still carry the heat, so more scattering can raise them.", "The carriers' speed along a direction is only its part that way, and the figures that name no direction are of the mean.", "Branches are counted from the lowest at each wavevector.", "The phonons' mesh has 1,050 wavevectors, and a listed mode's share of the heat is that of all its equivalent wavevectors together. The modes nearest Γ also stand for the longer waves that the mesh misses, so their shares, and those of the lowest frequencies, depend on the mesh. The four-phonon rates are sampled at random, so the lifetime and share of a mode that is scattered mostly that way can be far off.", "Tunnelling between branches is in the conductivity, and is left out of the shares of the heat and of the medians.", "An element's sites are numbered in the order in which the structure lists them.", "The heat capacity and the diffusivity too are the vibrations' alone.", "Wavevectors q are in the reciprocal axes of the conventional cell. After ≡ comes the shortest equivalent one.", "The values leave out spin–orbit coupling.", "The remaining notes are on the crystal's structure and ground state.", "r²SCAN can make the volume of a compound of divalent Eu 5% too small.", "r²SCAN puts europium's filled 4f states too high, so the real gap may be much wider than r²SCAN's.", "With spin–orbit coupling a gap in r²SCAN+rVV10 is usually too narrow, so it needn't be nearer the real one than the gap without.", "r²SCAN+rVV10 can choose the wrong magnetic order, or give one to a crystal that really has none."], "caution": "Some of these results are doubtful; see the notes after them.", "values": {"conductivity_W_per_m_K": 0.49, "conductivity_by_axis_W_per_m_K": {"a": 0.56, "b": 0.29, "c": 0.6}, "isotopically_pure_conductivity_W_per_m_K": 0.49, "conductivity_in_100_nm_grains_W_per_m_K": 0.44, "conductivity_by_axis_within_one_100_nm_grain_W_per_m_K": {"a": 0.49, "b": 0.25, "c": 0.57}, "frequency_below_which_heat_is_carried_in_100_nm_grains_cm-1": {"50%": 31, "90%": 100}, "percent_of_heat_by_the_lowest_three_branches_in_100_nm_grains": 44, "lattice_thermal_diffusivity_mm2_per_s": 0.52, "isochoric_heat_capacity_MJ_per_m3_K": 0.94, "heat_carriers": {"median_free_path_nm": 3.4, "median_speed_km_per_s": 1.1, "median_lifetime_ps": 3.8, "percent_of_heat_capacity_that_carries_half_the_heat": 4.1}, "heat_carriers_along_the_best_direction": {"median_speed_km_per_s": 1.1, "median_lifetime_ps": 1.7, "percent_of_heat_capacity_that_carries_half_the_heat": 3.2}, "heat_carriers_along_the_worst_direction": {"median_speed_km_per_s": 0.78, "median_lifetime_ps": 7.0, "percent_of_heat_capacity_that_carries_half_the_heat": 0.48}, "frequency_below_which_heat_is_carried_cm-1": {"50%": 27, "90%": 98}, "percent_of_heat_by_frequency_cm-1": {"0 to 20": 38, "20 to 40": 26, "40 to 60": 10, "60 to 80": 9, "80 to 100": 9, "100 to 120": 6, "over 120": 3}, "percent_of_heat_by_branch": {"1": 16, "2": 16, "3": 19, "4": 4, "5": 3, "6": 2, "7 to 30": 40}, "modes_that_carry_the_most_heat": [{"branch": 3, "at": "q = (1/15, 0, 0)", "equivalent_wavevectors": 2, "frequency_cm-1": 12, "speed_km_per_s": 2.4, "lifetime_ps": 57, "percent_of_heat": 3.5}, {"branch": 3, "at": "q = (0, 1/5, 0)", "equivalent_wavevectors": 2, "frequency_cm-1": 9, "speed_km_per_s": 2.0, "lifetime_ps": 55, "percent_of_heat": 2.0}, {"branch": 1, "at": "q = (1/15, 1/5, 0)", "equivalent_wavevectors": 4, "frequency_cm-1": 7, "speed_km_per_s": 1.1, "lifetime_ps": 82, "percent_of_heat": 1.7}, {"branch": 3, "at": "q = (1/15, 0, 1/7)", "equivalent_wavevectors": 4, "frequency_cm-1": 15, "speed_km_per_s": 2.3, "lifetime_ps": 16, "percent_of_heat": 1.5}, {"branch": 3, "at": "q = (1/15, 1/5, 1/7)", "equivalent_wavevectors": 8, "frequency_cm-1": 18, "speed_km_per_s": 2.3, "lifetime_ps": 9.1, "percent_of_heat": 1.4}, {"branch": 3, "at": "q = (1/15, 1/5, 0)", "equivalent_wavevectors": 4, "frequency_cm-1": 16, "speed_km_per_s": 2.4, "lifetime_ps": 14, "percent_of_heat": 1.3}, {"branch": 1, "at": "q = (1/15, 1/5, 1/7)", "equivalent_wavevectors": 8, "frequency_cm-1": 8, "speed_km_per_s": 1.1, "lifetime_ps": 33, "percent_of_heat": 1.2}, {"branch": 2, "at": "q = (1/15, 0, 1/7)", "equivalent_wavevectors": 4, "frequency_cm-1": 9, "speed_km_per_s": 1.4, "lifetime_ps": 37, "percent_of_heat": 1.2}], "heat_capacity_weighted_anharmonic_linewidth_percent_of_frequency": 5.6, "cubic_forces_at_classical_thermal_displacements_percent_of_harmonic": 28, "four_phonon_percent_of_heat_carrying_phonons_scattering": 21, "tunnelling_percent_of_conductivity": 25}, "structure": {"cell": {"a": 4.7, "b": 15.343, "c": 12.032}, "sites": [["Rb", "4c", 0, 0.2507, 0.25], ["Eu", "4a", 0, 0, 0], ["I", "4c", 0, 0.9303, 0.25], ["I", "8f", 0, 0.3603, 0.5551]], "relaxed_in": "r²SCAN+rVV10", "starting_structure": "a calculated one, made by putting other elements into a structure from the Materials Project or the Crystallography Open Database and relaxing it with the learned potential PET-OMat"}, "ground_state": {"method": "r²SCAN+rVV10", "program": "dft", "energy_above_hull_meV_per_atom": 0, "magnetic_order": "ferromagnetic", "kind_of_order_is_decided_in_this_method": false}, "notes_on_the_results": {"notes": ["The conductivity would be 23% higher without four-phonon scattering, and 1% lower in the relaxation-time approximation.", "Our own correction for the longest sound waves, which phono3py's mesh samples poorly, gives 7% of the conductivity.", "The grains' walls are taken to scatter every phonon. The conductivity in grains includes 0.12 W/(m K) of tunnelling, which was calculated again with the walls' scattering added to the modes' widths. The values by axis within one grain include tunnelling.", "Tunnelling isn't calculated again for the mean values without four-phonon scattering and with one isotope of each element, but is held at 0.12 W/(m K).", "By the fitted force constants, the lowest optical mode at Γ is 24 cm⁻¹, moving the atoms mostly along b, with 64% of its kinetic energy on I (62% on I2) and 28% on Eu; and the lowest mode of the waves that double the cell, at the zone-boundary point q = (1, 0, 0) ≡ (0, 1, 0), is 14 cm⁻¹, moving the atoms mostly along c, with 56% of its kinetic energy on I (39% on I2 and 17% on I1), 32% on Eu and 12% on Rb. Under 40 cm⁻¹ the fit can be off by tens of cm⁻¹, and can hide a weak instability. A mode can be low because its atoms are heavy, so these shares needn't show which atom is held most loosely.", "At 300 K its phonons are strongly damped. Heat then also shifts their frequencies, which is left out, and can change the value by a third or more.", "A separate calculation of its harmonic spectrum, by frozen waves, found no imaginary mode at its own wavevectors.", "The remaining notes are on the crystal's structure and ground state.", "The magnetic order is undecided, since the lowest states are too close to rank with confidence.", "The gap depends on the order: in r²SCAN+rVV10 and on the same k-points, another state, with opposed spins and no net moment, has a gap that is 0.12 eV wider."]}, "run_times": {"this_property": ["Drawing of randomly displaced supercells: 1 s on 4 vCPUs (AMD EPYC).", "r²SCAN+rVV10 single point, 132 runs (spin-polarised): from 17 s (40 atoms, 4 k-points) to 4.6 min (50 atoms, 2×2×2 k-mesh) on 16 vCPUs, summing to 2.1 h.", "PBEsol+U single point (10 atoms, 24 k-points, spin-polarised): 23 s on 4 vCPUs (Intel Xeon).", "PBEsol+U relaxation (10 atoms, 24 k-points, spin-polarised, 5 steps): 52 s on 4 vCPUs (Intel Xeon).", "PBEsol+U relaxation (10 atoms, 96 k-points, spin-polarised, 2 steps): 20 s on 16 vCPUs (Intel Xeon).", "PBEsol+U single point with band energies (10 atoms, 96 k-points, bands at 49 k-points, spin-polarised): 23 s on 16 vCPUs (Intel Xeon).", "PBEsol+U single point with band energies (10 atoms, 96 k-points, bands at 8 k-points, spin-polarised): 58 s on 4 vCPUs (Intel Xeon).", "PBEsol+U DFPT permittivity and Born charges with their ground state (10 atoms, 24 k-points, further k-points of its own for the field's response, spin-polarised): 25 s on 16 vCPUs (AMD EPYC).", "phono3py and FourPhonon, phonon Boltzmann transport with three-phonon scattering and randomly sampled four-phonon processes, after a fit of force constants to given forces (10 atoms, 1,050 three-phonon q-points): 3.6 min on 16 vCPUs (Intel Xeon).", "Together these used 34 vCPU-hours."]}}